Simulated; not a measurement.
{"formula": "Hf3Ni12Sn", "space_group": "P4/mmm", "property": "optical response and colour of a metal", "method": {"name": "r²SCAN", "program": "dft", "known_error": "In our tests on 21 metals, its reflectance near 633 nm missed the measured one by 4 percentage points in the median, but by 19 to 28 in copper, TiN and AuAl₂, and in an earlier test by 38 in VN."}, "notes": ["The spectrum is that of independent particles, without local fields or spin–orbit coupling. The free electrons' damping isn't calculated, but taken as 0.1 eV. The transitions between bands are smeared by 0.1 eV, and their lifetimes, which would smooth peaks and dips, are left out.", "A reflectance is a flat surface's at normal incidence, and the colour is that of its mirror reflection in daylight. They and ε are means over polarisations. The film is free-standing and has that mean ε, and the sunlight is AM1.5G. The sphere is far smaller than the wavelength, and a value for a range is a mean over photon energy. The dip is the lowest clear local minimum from 390 to 750 nm, and its place is only rough.", "The lowest plasmon is taken as the first energy at which ε₁ rises through zero with an ε₂ under 2, or under 5 if that zero is sharp. The strongest peak of energy loss can lie far higher. Over 8 eV ε₁ often grazes zero, so the plasmon can be many eV wide, and another zero could have counted. Its energy hasn't been tested against measurement."], "values": {"unscreened_plasma_energy_of_free_electrons_eV": 2.11, "least_unscreened_plasma_energy_over_polarisations_eV": 1.48, "polarisation_of_plasmon_and_onset": "across c", "lowest_plasmon_eV": 15.73, "interband_onset_eV": null, "reflectance_percent": {"450 nm": 54, "550 nm": 63, "633 nm": 62, "650 nm": 63}, "permittivity_at_633_nm": {"ε1": 0.18, "ε2": 34}, "dip_in_reflectance": {"wavelength_nm": 450, "reflectance_percent": 54}, "interband_ε2": {"0.5 eV": 19, "0.75 eV": 21, "1 eV": 42, "1.25 eV": 41, "1.5 eV": 46, "2 eV": 33, "3 eV": 20, "5 eV": 9.0}, "colour_CIELAB": {"L*": 83, "a*": -2, "b*": 7, "C*": 7}, "sunlight_absorbed_by_an_opaque_piece_percent": 40, "daylight_through_a_10_nm_film_percent": 14, "width_of_hyperbolic_range_eV": 0.0, "absorption_of_a_small_sphere_in_water_um2_per_um3": {"400 to 700 nm": 11, "700 to 1350 nm": 2.3}, "mean_interband_ε2_from_800_to_2500_nm": 34}, "structure": {"cell": {"a": 3.693, "c": 14.744}, "sites": [["Hf", "1a", 0, 0, 0], ["Hf", "2g", 0, 0, 0.2508], ["Ni", "1c", 0.5, 0.5, 0], ["Ni", "1d", 0.5, 0.5, 0.5], ["Ni", "2h", 0.5, 0.5, 0.2507], ["Ni", "4i", 0, 0.5, 0.1249], ["Ni", "4i", 0, 0.5, 0.3746], ["Sn", "1b", 0, 0, 0.5]], "relaxed_in": "r²SCAN", "starting_structure": "a calculated one from the Alexandria database"}, "ground_state": {"method": "r²SCAN", "program": "dft", "energy_above_hull_meV_per_atom": 12, "magnetic_order": "none"}, "notes_on_the_results": {"notes": ["The free electrons' plasma energy is 2.11 eV (2.4 across c and 1.5 along c). The plasmon is given for light polarised across c, where the crystal conducts best. That polarisation's ε₁ first rises through zero at 0.31 eV, but with an ε₂ of 20 that is too damped to count as a plasmon. The lowest zero that is sharp, or has little loss, is the plasmon at 15.73 eV.", "Up to 8 eV, the mean ε₂ of the transitions between bands has a local peak of 52 at 1.6 eV. For light polarised across c, the ε₂ of the transitions between bands is already over 1 at 0.3 eV, the lowest energy that is looked at, so no onset is given. A clear window, in which it stays under 1 just above the plasmon, is looked for only where the plasmon lies under 5 eV.", "At 633 nm, by axis, ε is 2.1 + 34i across c and −3.6 + 34i along c. Depending on the polarisation, it reflects 61% across c and 64% along c, a contrast of 3 points.", "The absorption of a small sphere of it in water has no strong, clear peak between 0.5 and 5 eV, but rises to 59 μm² per μm³ by 5 eV. The sphere's plasmon needs ε₁ near −3.5 and a small ε₂.", "From 1.74 eV to 2.14 eV, ε₁ is negative for one polarisation and positive for another, and that is the widest of several such stretches. But to count as hyperbolic it has to be larger in size than ε₂ in both, and no such range is 0.05 eV wide. Within that stretch it comes nearest at 1.77 eV, where ε is 3.7 + 42i across c and −4.5 + 53i along c."]}, "run_times": {"this_property": ["r²SCAN single point with independent-particle optics (16 atoms, 288 k-points, 295 bands, k·p interpolation between the k-points): 8.4 min on 4 vCPUs (Intel Xeon)."]}}